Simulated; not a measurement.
{"pair": "H–Ge", "atomic_numbers": [1, 32], "series": ["Short-range repulsion between H and another atom", "Short-range repulsion between Ge and another atom"], "about": "The energy of two neutral atoms as they're pushed together, over that of the separate atoms in the same method. It sets how an ion scatters and slows in plasma etching, sputtering and implantation. Each value is that of the lowest electronic state found with the nuclei at rest. A real collision can be too fast to stay in that state, and can eject electrons, and in a solid the neighbours change the last few eV.", "method": "All-electron calculations in PySCF, spin-unrestricted, with scalar relativity (spin-free X2C), Gaussian nuclei, density fitting and no spin–orbit coupling. The basis is Dyall's uncontracted all-electron triple-zeta one, to which we added even-tempered diffuse functions, and d and f functions in its gaps. It has no counterpoise correction. Of the functionals, r²SCAN is the main one, and only ωB97M-V has a term for dispersion.", "search": "At each distance r²SCAN searched the spins and the numbers of filled σ, π, δ and φ orbitals, in the like double-zeta basis, with real orbitals and the symmetry C2v. It moved one electron at a time, tried the neighbouring distances' configurations and orbitals, and tried opposite spins on the two atoms. The other methods ranked up to twelve of its configurations within 2 eV of its lowest, in that basis. Its own lowest few and each of theirs were then run in the triple-zeta basis, where each method gives its lowest. They all start from r²SCAN's orbitals, so they can miss a state that it puts higher or lacks, as where Hartree–Fock would part the two spins further, or slide into another of the same symmetry. No solution's stability was tested, so one may be a saddle point, and too high. For each free atom, up to eight within 2 eV were run in every method. A d-block atom was also run from every high-spin filling of its s and d orbitals, and of their hybrids. Under about 100 eV, Hartree–Fock then made a like search of its own for the pair, and gives the lower of its two results. MP2 and CCSD(T) weren't run on that search's states.", "correlated_methods": "CCSD(T) is unrestricted MP2 in the triple-zeta basis, plus the difference between CCSD(T) and MP2 in the double-zeta one, without its highest empty orbitals. For the pair it's the lowest over the configurations that are lowest in r²SCAN, ωB97M-V or MP2. A run with an amplitude over 0.6 has broken down, and isn't counted, for the pair or for an atom. CCSD(T) also needs the same Hartree–Fock determinant in both bases. So under 100 eV it isn't given where a jump in the difference between their MP2 correlation energies suggests otherwise, as at about 0.2% of points. MP2 and CCSD(T) correlate all 33 electrons.", "formulas": "ZBL, Kr–C and Molière aren't calculations of this pair. They're the general screened Coulomb formulas that simulators of sputtering and implantation use, with the last two on Firsov's screening length, as in SDTrimSP's manual (Mutzke et al., report IPP 2019-02).", "numerical_checks": "A sample of 89 pairs was searched again, about twice as widely. Atoms with open d shells are the hardest to search, and there is one such atom in 39 of those pairs, and two in 14. Of the sample's 1845 distances, the second search was over 0.05 eV lower at 5 (at worst by 0.08 eV, for Mg–La at 2.2 Å, or 4% of its energy of 2.11 eV), and the first at 4 (at worst by 0.12 eV, for Br–Zr at 2 Å, or 7.1% of its energy of -1.67 eV). At 24 test geometries of 12 pairs, a much finer grid, exact integrals on the same density, and dropping fewer nearly dependent functions each moved r²SCAN's repulsion by at most 0.004 eV, and at most 0.7%.", "lab_check": "This sort of pair hasn't been checked against measurements, which we have only for pairs of noble gases. Pairs of noble gases missed our check against 26 curves of 14 pairs, which were fitted to the scattering of fast beams between 1954 and 1974, and mostly come from one review (Leonas, Sov. Phys. Usp. 15, 266 (1973)). At the middles of those curves, from 0.4 to 78 eV, r²SCAN's closest approach is off by a mean 5.4% (the mark was 5%, the signed mean is +3.7% and the worst 13%), CCSD(T)'s by 5.4% and the ZBL formula's by 9.7%. In its changes between pairs, of a mean 0.61 Å, r²SCAN is off by 21% (the mark was a third), with the right sign in 219 of the 222 over 0.1 Å.", "free_atoms_in_r²SCAN": {"H": {"spin": 1, "highest_filled_level_eV": -8.03}, "Ge": {"spin": 2, "highest_filled_level_eV": -4.69}}, "energies_eV": [{"distance_Å": 0.05, "r²SCAN": 6268.4, "LDA": 6269.0, "PBE0": 6268.6, "ωB97M-V": 6268.9, "Hartree–Fock": 6268.9, "MP2": 6268.5, "CCSD(T)": 6268.3, "ZBL": 6448.1, "Kr–C": 6514.7, "Molière": 6197.2}, {"distance_Å": 0.07, "r²SCAN": 3936.2, "LDA": 3936.7, "PBE0": 3936.4, "ωB97M-V": 3936.6, "Hartree–Fock": 3936.6, "MP2": 3936.2, "CCSD(T)": 3936.0, "ZBL": 4077.8, "Kr–C": 4112.9, "Molière": 3913.2}, {"distance_Å": 0.1, "r²SCAN": 2314.4, "LDA": 2314.4, "PBE0": 2314.4, "ωB97M-V": 2314.6, "Hartree–Fock": 2314.6, "MP2": 2314.2, "CCSD(T)": 2314.1, "ZBL": 2414.5, "Kr–C": 2425.7, "Molière": 2314.5}, {"distance_Å": 0.125, "r²SCAN": 1621.0, "LDA": 1620.9, "PBE0": 1621.0, "ωB97M-V": 1621.2, "Hartree–Fock": 1621.3, "MP2": 1620.9, "CCSD(T)": 1620.7, "ZBL": 1697.7, "Kr–C": 1700.8, "Molière": 1626.2}, {"distance_Å": 0.15, "r²SCAN": 1187.0, "LDA": 1186.9, "PBE0": 1187.0, "ωB97M-V": 1187.2, "Hartree–Fock": 1187.2, "MP2": 1186.9, "CCSD(T)": 1186.7, "ZBL": 1252.3, "Kr–C": 1252.8, "Molière": 1199.5}, {"distance_Å": 0.2, "r²SCAN": 685.2, "LDA": 685.4, "PBE0": 685.4, "ωB97M-V": 685.5, "Hartree–Fock": 685.3, "MP2": 685.2, "CCSD(T)": 684.9, "ZBL": 747.2, "Kr–C": 748.9, "Molière": 719.4}, {"distance_Å": 0.25, "r²SCAN": 421.3, "LDA": 421.6, "PBE0": 421.5, "ωB97M-V": 421.6, "Hartree–Fock": 421.3, "MP2": 421.3, "CCSD(T)": 421.0, "ZBL": 482.8, "Kr–C": 487.1, "Molière": 471.3}, {"distance_Å": 0.3, "r²SCAN": 272.8, "LDA": 273.2, "PBE0": 273.0, "ωB97M-V": 273.1, "Hartree–Fock": 272.8, "MP2": 272.8, "CCSD(T)": 272.5, "ZBL": 328.8, "Kr–C": 334.8, "Molière": 328.1}, {"distance_Å": 0.35, "r²SCAN": 185.3, "LDA": 185.5, "PBE0": 185.5, "ωB97M-V": 185.5, "Hartree–Fock": 185.4, "MP2": 185.3, "CCSD(T)": 185.1, "ZBL": 232.6, "Kr–C": 239.2, "Molière": 238.8}, {"distance_Å": 0.4, "r²SCAN": 131.2, "LDA": 131.3, "PBE0": 131.5, "ωB97M-V": 131.5, "Hartree–Fock": 131.5, "MP2": 131.2, "CCSD(T)": 131.1, "ZBL": 169.4, "Kr–C": 175.9, "Molière": 179.8}, {"distance_Å": 0.45, "r²SCAN": 96.25, "LDA": 96.2, "PBE0": 96.49, "ωB97M-V": 96.54, "Hartree–Fock": 96.72, "MP2": 96.28, "CCSD(T)": 96.19, "ZBL": 126.4, "Kr–C": 132.2, "Molière": 138.8}, {"distance_Å": 0.5, "r²SCAN": 72.44, "LDA": 72.3, "PBE0": 72.72, "ωB97M-V": 72.78, "Hartree–Fock": 73.13, "MP2": 72.52, "CCSD(T)": 72.49, "ZBL": 96.14, "Kr–C": 101.2, "Molière": 109.3}, {"distance_Å": 0.6, "r²SCAN": 42.9, "LDA": 42.63, "PBE0": 43.25, "ωB97M-V": 43.24, "Hartree–Fock": 43.89, "MP2": 43.07, "CCSD(T)": 43.13, "ZBL": 58.35, "Kr–C": 61.95, "Molière": 70.85}, {"distance_Å": 0.7, "r²SCAN": 25.67, "LDA": 25.14, "PBE0": 25.89, "ωB97M-V": 25.74, "Hartree–Fock": 26.86, "MP2": 25.82, "CCSD(T)": 25.77, "ZBL": 37.21, "Kr–C": 39.67, "Molière": 47.8}, {"distance_Å": 0.8, "r²SCAN": 14.75, "LDA": 14.28, "PBE0": 14.97, "ωB97M-V": 14.8, "Hartree–Fock": 16.18, "MP2": 14.89, "CCSD(T)": 14.84, "ZBL": 24.63, "Kr–C": 26.32, "Molière": 33.12}, {"distance_Å": 0.9, "r²SCAN": 7.823, "LDA": 7.407, "PBE0": 8.021, "ωB97M-V": 7.855, "Hartree–Fock": 9.119, "MP2": 7.958, "CCSD(T)": 7.884, "ZBL": 16.79, "Kr–C": 17.97, "Molière": 23.4}, {"distance_Å": 1.0, "r²SCAN": 3.425, "LDA": 3.048, "PBE0": 3.599, "ωB97M-V": 3.439, "Hartree–Fock": 4.602, "MP2": 3.56, "CCSD(T)": 3.461, "ZBL": 11.71, "Kr–C": 12.56, "Molière": 16.76}, {"distance_Å": 1.1, "r²SCAN": 0.661, "LDA": 0.305, "PBE0": 0.812, "ωB97M-V": 0.662, "Hartree–Fock": 1.744, "MP2": 0.802, "CCSD(T)": 0.68, "ZBL": 8.329, "Kr–C": 8.942, "Molière": 12.14}, {"distance_Å": 1.2, "r²SCAN": -1.042, "LDA": -1.391, "PBE0": -0.912, "ωB97M-V": -1.049, "Hartree–Fock": -0.024, "MP2": -0.889, "CCSD(T)": -1.032, "ZBL": 6.017, "Kr–C": 6.468, "Molière": 8.865}, {"distance_Å": 1.3, "r²SCAN": -2.053, "LDA": -2.403, "PBE0": -1.94, "ωB97M-V": -2.063, "Hartree–Fock": -1.075, "MP2": -1.881, "CCSD(T)": -2.044, "ZBL": 4.406, "Kr–C": 4.739, "Molière": 6.522}], "closest_approach": {"about": "The turning point of a head-on collision with that energy in the centre-of-mass frame, by interpolating each method's energies.", "values": [{"energy_eV": 1, "distance_Å": {"r²SCAN": 1.085, "LDA": 1.07, "PBE0": 1.091, "ωB97M-V": 1.085, "Hartree–Fock": 1.136, "MP2": 1.091, "CCSD(T)": 1.086, "ZBL": 1.833, "Kr–C": 1.848, "Molière": 1.949}, "formulas'_errors_in_%_of_r²SCAN's_distance": {"ZBL": 69.0, "Kr–C": 70.3, "Molière": 79.6}, "of_the_methods_but_Hartree–Fock": {"spread_in_%_of_r²SCAN's_distance": 2.0, "against_ZBL": "all stop the atoms closer together"}}, {"energy_eV": 3, "distance_Å": {"r²SCAN": 1.013, "LDA": 1.001, "PBE0": 1.018, "ωB97M-V": 1.013, "Hartree–Fock": 1.05, "MP2": 1.017, "CCSD(T)": 1.014, "ZBL": 1.429, "Kr–C": 1.453, "Molière": 1.562}, "formulas'_errors_in_%_of_r²SCAN's_distance": {"ZBL": 41.1, "Kr–C": 43.5, "Molière": 54.2}, "of_the_methods_but_Hartree–Fock": {"spread_in_%_of_r²SCAN's_distance": 1.6, "against_ZBL": "all stop the atoms closer together"}}, {"energy_eV": 10, "distance_Å": {"r²SCAN": 0.863, "LDA": 0.857, "PBE0": 0.867, "ωB97M-V": 0.864, "Hartree–Fock": 0.885, "MP2": 0.866, "CCSD(T)": 0.865, "ZBL": 1.046, "Kr–C": 1.067, "Molière": 1.161}, "formulas'_errors_in_%_of_r²SCAN's_distance": {"ZBL": 21.1, "Kr–C": 23.5, "Molière": 34.5}, "of_the_methods_but_Hartree–Fock": {"spread_in_%_of_r²SCAN's_distance": 1.1, "against_ZBL": "all stop the atoms closer together"}}, {"energy_eV": 30, "distance_Å": {"r²SCAN": 0.67, "LDA": 0.667, "PBE0": 0.672, "ωB97M-V": 0.671, "Hartree–Fock": 0.678, "MP2": 0.671, "CCSD(T)": 0.671, "ZBL": 0.751, "Kr–C": 0.767, "Molière": 0.828}, "formulas'_errors_in_%_of_r²SCAN's_distance": {"ZBL": 12.1, "Kr–C": 14.5, "Molière": 23.6}, "of_the_methods_but_Hartree–Fock": {"spread_in_%_of_r²SCAN's_distance": 0.7, "against_ZBL": "all stop the atoms closer together"}}, {"energy_eV": 100, "distance_Å": {"r²SCAN": 0.4436, "LDA": 0.4435, "PBE0": 0.444, "ωB97M-V": 0.4441, "Hartree–Fock": 0.4443, "MP2": 0.4436, "CCSD(T)": 0.4435, "ZBL": 0.4926, "Kr–C": 0.502, "Molière": 0.52}, "formulas'_errors_in_%_of_r²SCAN's_distance": {"ZBL": 11.0, "Kr–C": 13.2, "Molière": 17.1}, "of_the_methods_but_Hartree–Fock": {"spread_in_%_of_r²SCAN's_distance": 0.1, "against_ZBL": "all stop the atoms closer together"}}, {"energy_eV": 300, "distance_Å": {"r²SCAN": 0.2885, "LDA": 0.2887, "PBE0": 0.2886, "ωB97M-V": 0.2886, "Hartree–Fock": 0.2885, "MP2": 0.2885, "CCSD(T)": 0.2884, "ZBL": 0.3128, "Kr–C": 0.3158, "Molière": 0.3135}, "formulas'_errors_in_%_of_r²SCAN's_distance": {"ZBL": 8.4, "Kr–C": 9.4, "Molière": 8.6}, "of_the_methods_but_Hartree–Fock": {"spread_in_%_of_r²SCAN's_distance": 0.1, "against_ZBL": "all stop the atoms closer together"}}, {"energy_eV": 1000, "distance_Å": {"r²SCAN": 0.1647, "LDA": 0.1647, "PBE0": 0.1647, "ωB97M-V": 0.1648, "Hartree–Fock": 0.1648, "MP2": 0.1647, "CCSD(T)": 0.1647, "ZBL": 0.1706, "Kr–C": 0.1706, "Molière": 0.1666}, "formulas'_errors_in_%_of_r²SCAN's_distance": {"ZBL": 3.6, "Kr–C": 3.6, "Molière": 1.1}, "of_the_methods_but_Hartree–Fock": {"spread_in_%_of_r²SCAN's_distance": 0.0, "against_ZBL": "all stop the atoms closer together"}}, {"energy_eV": 3000, "distance_Å": {"r²SCAN": 0.0843, "LDA": 0.0843, "PBE0": 0.0843, "ωB97M-V": 0.0843, "Hartree–Fock": 0.0843, "MP2": 0.0843, "CCSD(T)": 0.0843, "ZBL": 0.0866, "Kr–C": 0.0869, "Molière": 0.0842}, "formulas'_errors_in_%_of_r²SCAN's_distance": {"ZBL": 2.7, "Kr–C": 3.2, "Molière": -0.2}, "of_the_methods_but_Hartree–Fock": {"spread_in_%_of_r²SCAN's_distance": 0.0, "against_ZBL": "all stop the atoms closer together"}}]}, "momentum_transfer_cross_section": {"about": "The classical scattering integral of 1 − cos θ over the impact area, at that energy in the centre-of-mass frame, by our own quadrature. A calculated curve counts only where it's positive, so the pair's attraction is left out. The nuclear stopping is the energy that the moving atom loses to one at rest, integrated over the impact area, and so is that area times half its loss in a head-on collision. It's for the elements' mean masses, and leaves out electronic stopping.", "values": [{"energy_eV": 100, "area_Å²": {"r²SCAN": 0.844, "LDA": 0.842, "PBE0": 0.847, "ωB97M-V": 0.847, "Hartree–Fock": 0.851, "MP2": 0.845, "CCSD(T)": 0.845, "ZBL": 1.02, "Kr–C": 1.07, "Molière": 1.19}, "formulas'_errors_in_%_of_r²SCAN's_area": {"ZBL": 21.2, "Kr–C": 26.5, "Molière": 41.5}, "nuclear_stopping": {"H on Ge": {"energy_in_the_laboratory_eV": 101, "eV_Å²": {"r²SCAN": 2.31, "ZBL": 2.8}}, "Ge on H": {"energy_in_the_laboratory_eV": 7305, "eV_Å²": {"r²SCAN": 166.0, "ZBL": 202.0}}}}, {"energy_eV": 300, "area_Å²": {"r²SCAN": 0.368, "LDA": 0.369, "PBE0": 0.369, "ωB97M-V": 0.369, "Hartree–Fock": 0.368, "MP2": 0.368, "CCSD(T)": 0.368, "ZBL": 0.442, "Kr–C": 0.456, "Molière": 0.469}, "formulas'_errors_in_%_of_r²SCAN's_area": {"ZBL": 19.9, "Kr–C": 23.6, "Molière": 27.2}, "nuclear_stopping": {"H on Ge": {"energy_in_the_laboratory_eV": 304, "eV_Å²": {"r²SCAN": 3.03, "ZBL": 3.63}}, "Ge on H": {"energy_in_the_laboratory_eV": 21916, "eV_Å²": {"r²SCAN": 218.0, "ZBL": 261.0}}}}, {"energy_eV": 1000, "area_Å²": {"r²SCAN": 0.132, "LDA": 0.132, "PBE0": 0.132, "ωB97M-V": 0.132, "Hartree–Fock": 0.132, "MP2": 0.132, "CCSD(T)": 0.132, "ZBL": 0.148, "Kr–C": 0.149, "Molière": 0.145}, "formulas'_errors_in_%_of_r²SCAN's_area": {"ZBL": 11.7, "Kr–C": 12.7, "Molière": 9.3}, "nuclear_stopping": {"H on Ge": {"energy_in_the_laboratory_eV": 1014, "eV_Å²": {"r²SCAN": 3.62, "ZBL": 4.04}}, "Ge on H": {"energy_in_the_laboratory_eV": 73054, "eV_Å²": {"r²SCAN": 261.0, "ZBL": 291.0}}}}, {"energy_eV": 3000, "area_Å²": {"r²SCAN": 0.0414, "LDA": 0.0414, "PBE0": 0.0414, "ωB97M-V": 0.0414, "Hartree–Fock": 0.0414, "MP2": 0.0414, "CCSD(T)": 0.0414, "ZBL": 0.0443, "Kr–C": 0.0445, "Molière": 0.0422}, "formulas'_errors_in_%_of_r²SCAN's_area": {"ZBL": 6.9, "Kr–C": 7.3, "Molière": 1.9}, "nuclear_stopping": {"H on Ge": {"energy_in_the_laboratory_eV": 3042, "eV_Å²": {"r²SCAN": 3.4, "ZBL": 3.64}}, "Ge on H": {"energy_in_the_laboratory_eV": 219161, "eV_Å²": {"r²SCAN": 245.0, "ZBL": 262.0}}}}]}, "electronic_states": {"about": "In r²SCAN. The screening is the energy as a share of the bare nuclei's repulsion. The spin is the excess of electrons with one spin over those with the other, or 2S. Where S² is well over S(S + 1), the determinant mixes several spin states, and its spin needn't be the true ground state's. Other methods' spins are given where their lowest configuration's differs. A dipole is positive if the second atom's end is. The next configuration's energy is over the lowest's, and is given only where one that was run lies within 1 eV. It has to differ in its numbers of σ, π, δ or φ electrons, or of doubly filled orbitals.", "values": [{"distance_Å": 0.05, "screening": 0.68, "electrons": "15 σ, 14 π, 4 δ", "spin": 3, "S²": 3.75, "highest_filled_level_eV": -6.23, "dipole_D": -0.06, "starts_tried": 10}, {"distance_Å": 0.07, "screening": 0.598, "electrons": "15 σ, 14 π, 4 δ", "spin": 3, "S²": 3.75, "highest_filled_level_eV": -6.2, "dipole_D": -0.05, "starts_tried": 11}, {"distance_Å": 0.1, "screening": 0.502, "electrons": "15 σ, 14 π, 4 δ", "spin": 3, "S²": 3.75, "highest_filled_level_eV": -6.17, "dipole_D": -0.02, "starts_tried": 11}, {"distance_Å": 0.125, "screening": 0.44, "electrons": "15 σ, 14 π, 4 δ", "spin": 3, "S²": 3.75, "highest_filled_level_eV": -6.15, "dipole_D": 0.02, "starts_tried": 11}, {"distance_Å": 0.15, "screening": 0.386, "electrons": "15 σ, 14 π, 4 δ", "spin": 3, "S²": 3.75, "highest_filled_level_eV": -6.11, "dipole_D": 0.04, "starts_tried": 11}, {"distance_Å": 0.2, "screening": 0.297, "electrons": "15 σ, 14 π, 4 δ", "spin": 3, "S²": 3.75, "highest_filled_level_eV": -6.06, "dipole_D": 0.05, "starts_tried": 11}, {"distance_Å": 0.25, "screening": 0.229, "electrons": "15 σ, 14 π, 4 δ", "spin": 3, "S²": 3.75, "highest_filled_level_eV": -6.02, "dipole_D": 0.04, "starts_tried": 10}, {"distance_Å": 0.3, "screening": 0.178, "electrons": "15 σ, 14 π, 4 δ", "spin": 3, "S²": 3.75, "highest_filled_level_eV": -6.01, "dipole_D": 0.01, "starts_tried": 10}, {"distance_Å": 0.35, "screening": 0.141, "electrons": "15 σ, 14 π, 4 δ", "spin": 3, "S²": 3.75, "highest_filled_level_eV": -5.98, "dipole_D": -0.02, "starts_tried": 10}, {"distance_Å": 0.4, "screening": 0.114, "electrons": "15 σ, 14 π, 4 δ", "spin": 3, "S²": 3.75, "highest_filled_level_eV": -5.94, "dipole_D": -0.06, "starts_tried": 10}, {"distance_Å": 0.45, "screening": 0.094, "electrons": "15 σ, 14 π, 4 δ", "spin": 3, "S²": 3.75, "highest_filled_level_eV": -5.88, "dipole_D": -0.1, "next_configuration_eV": 0.92, "starts_tried": 10}, {"distance_Å": 0.5, "screening": 0.0786, "electrons": "15 σ, 14 π, 4 δ", "spin": 3, "S²": 3.75, "highest_filled_level_eV": -5.8, "dipole_D": -0.14, "next_configuration_eV": 0.74, "starts_tried": 10}, {"distance_Å": 0.6, "screening": 0.0559, "electrons": "15 σ, 14 π, 4 δ", "spin": 3, "S²": 3.75, "highest_filled_level_eV": -5.62, "dipole_D": -0.2, "spin_in_other_methods": {"LDA": 1, "ωB97M-V": 1}, "next_configuration_eV": 0.29, "starts_tried": 10}, {"distance_Å": 0.7, "screening": 0.039, "electrons": "16 σ, 13 π, 4 δ", "spin": 1, "S²": 0.76, "highest_filled_level_eV": -5.08, "dipole_D": -1.63, "spin_in_other_methods": {"Hartree–Fock": 3}, "next_configuration_eV": 0.16, "starts_tried": 9}, {"distance_Å": 0.8, "screening": 0.0256, "electrons": "16 σ, 13 π, 4 δ", "spin": 1, "S²": 0.76, "highest_filled_level_eV": -4.91, "dipole_D": -1.61, "next_configuration_eV": 0.54, "starts_tried": 9}, {"distance_Å": 0.9, "screening": 0.0153, "electrons": "16 σ, 13 π, 4 δ", "spin": 1, "S²": 0.76, "highest_filled_level_eV": -4.79, "dipole_D": -1.51, "next_configuration_eV": 0.84, "starts_tried": 9}, {"distance_Å": 1.0, "screening": 0.00743, "electrons": "16 σ, 13 π, 4 δ", "spin": 1, "S²": 0.76, "highest_filled_level_eV": -4.71, "dipole_D": -1.34, "starts_tried": 9}, {"distance_Å": 1.1, "screening": 0.00158, "electrons": "16 σ, 13 π, 4 δ", "spin": 1, "S²": 0.76, "highest_filled_level_eV": -4.66, "dipole_D": -1.13, "starts_tried": 8}, {"distance_Å": 1.2, "screening": -0.00271, "electrons": "16 σ, 13 π, 4 δ", "spin": 1, "S²": 0.76, "highest_filled_level_eV": -4.63, "dipole_D": -0.89, "starts_tried": 8}, {"distance_Å": 1.3, "screening": -0.00579, "electrons": "16 σ, 13 π, 4 δ", "spin": 1, "S²": 0.76, "highest_filled_level_eV": -4.62, "dipole_D": -0.64, "starts_tried": 8}]}, "convergence_with_the_basis": [{"distance_Å": 0.1, "r²SCAN_eV": {"double_zeta": 2315.5, "triple_zeta": 2314.4, "quadruple_zeta": 2314.2}, "triple_over_quadruple_in_%": 0.0}, {"distance_Å": 0.3, "r²SCAN_eV": {"double_zeta": 273.4, "triple_zeta": 272.8, "quadruple_zeta": 272.7}, "triple_over_quadruple_in_%": 0.1}, {"distance_Å": 0.7, "r²SCAN_eV": {"double_zeta": 25.74, "triple_zeta": 25.67, "quadruple_zeta": 25.6}, "triple_over_quadruple_in_%": 0.3}, {"distance_Å": 1.0, "r²SCAN_eV": {"double_zeta": 3.487, "triple_zeta": 3.425, "quadruple_zeta": 3.413}, "triple_over_quadruple_in_%": 0.4}], "against_VASP": {"about": "How close VASP's PAW files can come. These are other runs than those above: r²SCAN without spin and with Fermi smearing of 0.3 eV, for the pair and its atoms, so that both codes treat spin and occupations alike. The values are free energies. VASP had its PBE-made files, a cubic box of 11 Å and the stated cutoff. Its error is against PySCF with all electrons, and includes those of its frozen cores, its overlapping spheres, its cutoff and its box, and that of PySCF's basis. The box's reached 3.5% in tests with Cs, at 3 eV. VASP's error is given as a percentage only where the all-electron repulsion is over 3 eV. A null is a run that didn't converge or finish, as VASP's may not where its spheres overlap far.", "values": [{"distance_Å": 0.35, "all_electrons_eV": 185.1, "VASP_eV": {"H and Ge at 400 eV": 101.5, "H and Ge_d at 400 eV": 230.3, "H_h_GW and Ge_sv_GW at 900 eV": 336.1}, "error_in_%": {"H and Ge at 400 eV": -45.2, "H and Ge_d at 400 eV": 24.4, "H_h_GW and Ge_sv_GW at 900 eV": 81.5}}, {"distance_Å": 0.4, "all_electrons_eV": 131.1, "VASP_eV": {"H and Ge at 400 eV": 80.56, "H and Ge_d at 400 eV": 170.6, "H_h_GW and Ge_sv_GW at 900 eV": 243.6}, "error_in_%": {"H and Ge at 400 eV": -38.5, "H and Ge_d at 400 eV": 30.2, "H_h_GW and Ge_sv_GW at 900 eV": 85.9}}, {"distance_Å": 0.45, "all_electrons_eV": 95.98, "VASP_eV": {"H and Ge at 400 eV": 64.33, "H and Ge_d at 400 eV": 127.2, "H_h_GW and Ge_sv_GW at 900 eV": 177.2}, "error_in_%": {"H and Ge at 400 eV": -33.0, "H and Ge_d at 400 eV": 32.5, "H_h_GW and Ge_sv_GW at 900 eV": 84.6}}, {"distance_Å": 0.5, "all_electrons_eV": 72.05, "VASP_eV": {"H and Ge at 400 eV": 51.48, "H and Ge_d at 400 eV": 95.11, "H_h_GW and Ge_sv_GW at 900 eV": 128.9}, "error_in_%": {"H and Ge at 400 eV": -28.6, "H and Ge_d at 400 eV": 32.0, "H_h_GW and Ge_sv_GW at 900 eV": 78.9}}, {"distance_Å": 0.6, "all_electrons_eV": 42.13, "VASP_eV": {"H and Ge at 400 eV": 32.78, "H and Ge_d at 400 eV": 52.89, "H_h_GW and Ge_sv_GW at 900 eV": 67.79}, "error_in_%": {"H and Ge at 400 eV": -22.2, "H and Ge_d at 400 eV": 25.5, "H_h_GW and Ge_sv_GW at 900 eV": 60.9}}, {"distance_Å": 0.7, "all_electrons_eV": 24.63, "VASP_eV": {"H and Ge at 400 eV": 20.34, "H and Ge_d at 400 eV": 28.7, "H_h_GW and Ge_sv_GW at 900 eV": 35.04}, "error_in_%": {"H and Ge at 400 eV": -17.4, "H and Ge_d at 400 eV": 16.5, "H_h_GW and Ge_sv_GW at 900 eV": 42.2}}, {"distance_Å": 0.8, "all_electrons_eV": 13.72, "VASP_eV": {"H and Ge at 400 eV": 11.91, "H and Ge_d at 400 eV": 14.81, "H_h_GW and Ge_sv_GW at 900 eV": 17.46}, "error_in_%": {"H and Ge at 400 eV": -13.2, "H and Ge_d at 400 eV": 7.9, "H_h_GW and Ge_sv_GW at 900 eV": 27.3}}, {"distance_Å": 0.9, "all_electrons_eV": 6.787, "VASP_eV": {"H and Ge at 400 eV": 6.169, "H and Ge_d at 400 eV": 6.861, "H_h_GW and Ge_sv_GW at 900 eV": 7.942}, "error_in_%": {"H and Ge at 400 eV": -9.1, "H and Ge_d at 400 eV": 1.1, "H_h_GW and Ge_sv_GW at 900 eV": 17.0}}, {"distance_Å": 1.0, "all_electrons_eV": 2.384, "VASP_eV": {"H and Ge at 400 eV": 2.285, "H and Ge_d at 400 eV": 2.274, "H_h_GW and Ge_sv_GW at 900 eV": 2.689}}, {"distance_Å": 1.1, "all_electrons_eV": -0.385, "VASP_eV": {"H and Ge at 400 eV": -0.304, "H and Ge_d at 400 eV": -0.447, "H_h_GW and Ge_sv_GW at 900 eV": -0.305}}, {"distance_Å": 1.2, "all_electrons_eV": -2.092, "VASP_eV": {"H and Ge at 400 eV": -1.984, "H and Ge_d at 400 eV": -2.098, "H_h_GW and Ge_sv_GW at 900 eV": -2.061}}, {"distance_Å": 1.3, "all_electrons_eV": -3.107, "VASP_eV": {"H and Ge at 400 eV": -3.024, "H and Ge_d at 400 eV": -3.091, "H_h_GW and Ge_sv_GW at 900 eV": -3.087}}, {"distance_Å": 1.4, "all_electrons_eV": -3.666, "VASP_eV": {"H and Ge at 400 eV": -3.617, "H and Ge_d at 400 eV": -3.648, "H_h_GW and Ge_sv_GW at 900 eV": -3.654}}]}, "run_times": ["a free atom's levels in PySCF, in r²SCAN and then Hartree–Fock, to choose its frozen core, 2 runs (1 atoms): 2 to 3 s each on 16 vCPUs (AMD EPYC).", "all-electron runs of a free atom in PySCF: a search of its configurations in r²SCAN, and then LDA, PBE0, ωB97M-V, Hartree–Fock, MP2 and CCSD(T), 2 runs (1 atoms): 9 to 219 s each on 16 vCPUs (AMD EPYC).", "all-electron runs of the pair at each distance in PySCF: a search of its configurations in r²SCAN, and then LDA, PBE0, ωB97M-V, Hartree–Fock, MP2 and CCSD(T) (2 atoms): 1,186 s on 16 vCPUs (AMD EPYC).", "a search of the pair's configurations, in all-electron Hartree–Fock in PySCF (2 atoms): 66 s on 16 vCPUs (AMD EPYC).", "a wider search of the pair's configurations, in all-electron r²SCAN in PySCF (2 atoms): 97 s on 16 vCPUs (AMD EPYC).", "all-electron r²SCAN single points without spin in PySCF, of the pair and its atoms (2 atoms): 22 s on 16 vCPUs (AMD EPYC)."]}